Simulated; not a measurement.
{"formula": "BaMo6O10", "space_group": "Pnma", "property": "refractive index and optical absorption", "method": {"name": "r²SCAN+U by independent particles, moved to HSE06's gap, without excitons, local fields, phonons or spin–orbit coupling", "program": "our DFT code", "known_error": "We have no test on magnets, and in our tests on 54 other crystals with direct gaps over 1.2 eV, it missed the refractive index measured below the gap by 3% on average."}, "notes": ["In a magnet one shift for all transitions is crude, and those within an ion's own shell, which colour many such crystals, are missing.", "The onsets share the error of HSE06's gap. In our one test on a magnet of a 4d or 5d metal HSE06's gap was about 2 eV wider than the measured one, and in 44 magnetic insulators of 3d metals it missed by 0.7 eV on average.", "The remaining notes are on the crystal's structure and ground state.", "In r²SCAN+U, our DFT code puts Mo₂O₃, of which our lists have no measured sample, 0.2 eV per Mo below a mixture of Mo and MoO₂, with the metal at its fitted energy. VASP, whose U acts on other orbitals, puts it 0.1 eV above. So the energy of a reaction in which trivalent Mo changes its valence is unsure by a few tenths of an eV per Mo, which can bear on the energy above the hull.", "A non-collinear magnetic order, of which none was calculated, may be lower.", "The gap in r²SCAN+U may be too narrow, but a U on Mo or W can also open a gap in a crystal that is really a metal.", "r²SCAN+U can choose the wrong magnetic order, or give one to a crystal that really has none."], "caution": "Some of these results are doubtful; see the notes after them.", "structure": {"cell": {"a": 10.376, "b": 8.844, "c": 9.407}, "sites": [["Ba", "4c", 0.1012, 0.25, 0.0126], ["Mo", "4c", 0.2842, 0.25, 0.6339], ["Mo", "4c", 0.4619, 0.25, 0.116], ["Mo", "8d", 0.0491, 0.0913, 0.6385], ["Mo", "8d", 0.2108, 0.0996, 0.3868], ["O", "4c", 0.285, 0.25, 0.2505], ["O", "4c", 0.4649, 0.25, 0.7363], ["O", "8d", 0.0445, 0.0861, 0.2602], ["O", "8d", 0.1383, 0.5925, 0.0068], ["O", "8d", 0.1231, 0.5731, 0.4948], ["O", "8d", 0.2139, 0.0852, 0.7629]], "relaxed_in": "r²SCAN+U (U = 2.7 eV on Mo)", "starting_structure": "a calculated one from the Open Quantum Materials Database"}, "values": {"refractive_index_at_long_wavelengths": 3.13, "electronic_permittivity": 9.82, "refractive_index_at_589_nm": 3.29, "refractive_index_at_589_nm_by_polarisation": {"along a": 3.21, "along b": 3.23, "along c": 3.43}, "birefringence_at_long_wavelengths": 0.402, "birefringence_at_589_nm": 0.226, "abbe_number": null, "onset_of_direct_absorption_at_1_per_μm_eV": 1.03, "onset_above_band_gap_eV": 0.22, "onset_of_direct_absorption_at_10_per_μm_eV": 1.12, "direct_absorption_at_589_nm_per_μm": 16, "efficiency_of_an_ideal_solar_cell_0.5_μm_thick_by_direct_absorption_percent": 23.1}, "ground_state": {"method": "r²SCAN+U", "program": "our DFT code", "energy_above_hull_meV_per_atom": 171, "magnetic_order": "ferrimagnetic", "kind_of_order_is_decided_in_this_method": false}, "notes_on_the_results": {"notes": ["Every transition is moved down by 0.36 eV, which makes the least direct gap 0.81 eV, as in HSE06. That is also its band gap.", "The transition across r²SCAN+U's least direct gap, at Γ, is forbidden or nearly so: its Kane energy 2|p|²/m is under 0.01 eV. The first transition at that point whose mean Kane energy is 1 eV or more lies 0.56 eV higher.", "Some polarisation reaches 1 per μm at 1.00 eV, and at 1.09 eV all of them do, a spread of 0.09 eV. By axis, it is first reached at 1.09 eV along a, 1.00 eV along b and 1.05 eV along c.", "Up to 8 eV, the mean ε₂, smoothed by 0.1 eV, has peaks of 4.3 at 1.2 eV and 6.7 at 4.6 eV.", "Light of 589 nm lies above the direct gap, so the index there is the real part of a complex one, which we haven't tested and which can change fast with the wavelength. The mean index rises by 0.0507 from 656 to 486 nm, for an Abbe number of 45.2, which doesn't count, since the crystal absorbs at or near those wavelengths.", "Sunlight (AM1.5G) offers 54.0 mA/cm² above the band gap of 0.81 eV, of which a film 500 nm thick on a mirror, with no reflection at its front, absorbs 48.2. With only the radiative loss of a perfect absorber with that gap, a film's efficiency would be 23.1%.", "HSE06 can hold up moments and open a false gap in a compound of a 4d or 5d metal that is really a metal, as many ruthenates and molybdates are.", "The remaining notes are on the crystal's structure and ground state.", "The lowest calculated mixture of competing phases rests on the fitted energy of Mo, with which that metal's compounds are usually off by 0.1 eV for each of its atoms, and seldom by over 0.3. Alloys and other metal-rich compounds of Mo are left out in r²SCAN+U, and one of them might lower the mixture.", "The magnetic order is undecided, since the lowest states are too close to rank with confidence.", "A U works against bonds between atoms of Mo or W, and favours moments in their place: in our tests with r²SCAN, it removed the pairs of MoO₂'s measured structure, and took the real La₂Mo₂O₇ from 9 to 67 meV per atom above the hull. This crystal has such bonds, so its energy above the hull is probably too high. Here such atoms have moments and lie near enough to bond, so those moments, the structure and any gap may be false."]}, "run_times": {"this_property": ["Our DFT code, HSE06 single point with band energies, 2 runs (68 atoms, 4 k-points, bands at 5 k-points, spin-polarised): 87 s to 2.0 min each on 32 vCPUs (AMD EPYC).", "Our DFT code, PBEsol+U single point, 2 runs (68 atoms, 4 k-points, spin-polarised): 36 to 39 s each on 4 vCPUs (AMD EPYC).", "Our DFT code, PBEsol+U search for the lowest filling of the orbitals (68 atoms, 4 k-points, spin-polarised, light settings): 16 min on 16 vCPUs (AMD EPYC).", "Our DFT code, r²SCAN+U single point with independent-particle optics (68 atoms, 54 k-points, 642 bands, k·p interpolation between the k-points, spin-polarised): 7.6 min on 16 vCPUs (AMD EPYC).", "Our DFT code, r²SCAN+U single point with independent-particle optics (68 atoms, 54 k-points, 1 k-point for the optics, 225 empty bands, spin-polarised): 9.3 min on 16 vCPUs (AMD EPYC).", "Together these used 11 vCPU-hours."]}}